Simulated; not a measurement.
{"material": "amorphous SiO₂/largely crystalline HfO₂ with an oxide layer of 75% Ti and 25% V", "family": "dipole layers between amorphous silica and largely crystalline hafnia", "design": {"dopant": "V", "codopant": "Ti", "share": 75}, "added_cations_1e14_per_cm2": {"Ti": 5.44, "V": 1.81}, "method": "Learned potentials made this structure. NEP89 quenched the two films, and PET-MAD relaxed them, and then, with every mass set to 25 u, melted the middle of the stack at 5000 K, held it at 3200 K for 4.5 ps, cooled it to 1400 K in 9 ps and then to 100 K, and relaxed it. r²SCAN at 500 eV (PAW, Γ point, dipole correction) then relaxed it for up to 12 steps, towards 0.12 eV/Å. Atoms tagged 0 stayed where the potentials put them, and those tagged 2 moved as one body. The undoped stacks' and crystalline oxides' values were calculated beforehand in the DFT code, with the same PAW files. A threshold shift is the vacuum step of a blank, which is the same stack with a layer of HfO₂, less this stack's.", "check_against_measurements": "This method missed its check: for six elements, differences between mean shifts were 0.32 V off, where 0.25 was allowed and predicting no change gives 0.44. That supports a large change's direction, and not its size. The other quantities are unchecked. Measured with Ti alone, in other stacks: about +0.25 V for 1 nm of its oxide (Maeng et al., Applied Physics Letters 96, 082905, 2010). No measured shift was compared for V.", "limits": "There is no silicon channel, gate metal or fixed charge, and the layer was put at the interface by hand. The potentials have no explicit long-range electrostatics. PET-MAD's energies favour large dipoles more than r²SCAN's do, so it probably exaggerates differences between layers. The slab's free faces can set its gap. The melt's height is fixed by an assumed volume for each oxide, which the added thickness mostly repeats.", "note": "This is one small glass. Its step scatters from glass to glass by 0.6 to 1.2 V, depending on the layer, so only the mean of many is a prediction. A state's shares are as the DFT code divides it among the atoms, and another division would give other shares.", "zero_of_the_shifts": "The blank only adds HfO₂ to HfO₂, which should shift nothing, yet its vacuum step lies 0.26 ± 0.05 V from that of the stack with no layer, for an unknown cause. So the zero of these shifts is unsure by about that much, and those from the blank were mostly more negative than the measured ones. This layer's mean shift is negative from the blank and positive from the stack with no layer, so the calculation doesn't show which way it moves a threshold.", "threshold_shift_of_all_cells_V": {"mean": -0.18, "standard_error": 0.066, "cells": 126, "mean_from_the_stack_with_no_layer": 0.095}, "left_out_of_the_mean_because": "the gap was under 0.2 eV", "r2SCAN": {"vacuum_step_hafnia_less_silica_eV": -2.972, "slab_gap_eV": 0.04, "highest_filled_state_shares": {"O": 0.93, "Si": 0.06, "Hf": 0.0, "Ti": 0.0, "V": 0.01}, "lowest_empty_state_shares": {"O": 0.24, "Si": 0.0, "Hf": 0.02, "Ti": 0.05, "V": 0.68}, "threshold_shift_V": 1.706, "largest_force_left_eV_per_angstrom": 0.119, "dopants": {"Ti": {"effective_coordination_number": 4.44, "oxygen_bond_angstrom": 1.879, "share_of_its_oxygens_on_Si": 0.24, "share_of_its_oxygens_on_Hf": 0.68}, "V": {"effective_coordination_number": 4.01, "oxygen_bond_angstrom": 1.747, "share_of_its_oxygens_on_Si": 0.44, "share_of_its_oxygens_on_Hf": 0.33}}, "Si_O_Si_bridges": 43, "oxygens_on_one_Si": 10, "O_O_bonds": 0}, "structure_from_the_learned_potentials": {"cell_angstrom": [10.5, 10.5, 29.0], "elements": "O O Si O O O O O O Si Si O Si Si Si O O O Si O O O Si O O O Si Si O O Si O O O Si O Si O O Si O O O O O Si O Si O Si Si O O Si Si Si O O O O O Si O O O O Si Si O O O O Hf O O Hf Hf O O Hf O O O Hf O O O O O O O O O Hf O O O Hf Hf O O Hf O Hf O O Hf O Hf O Hf O O O Hf O Hf Hf O O O O O Hf Hf O Hf Hf Hf Hf O O O O O O Hf O O O O Hf O O Ti V O O O Ti Ti O V O Ti O O O O O Ti O Ti O O O O O O", "tags": "0111101110000010111110111110000101101110001000100110001101101110110101012112212111112221121122221122211112222121211112222211211211111122112222221111111111111111111111111", "positions_angstrom": [[4.499, 5.243, 7.984], [2.048, 3.068, 9.676], [8.329, 4.733, 12.961], [2.419, 0.162, 16.114], [4.506, 9.236, 12.038], [5.368, 9.921, 7.814], [7.591, 8.572, 14.303], [0.12, 0.111, 10.077], [1.256, 6.826, 13.081], [0.792, 3.009, 8.635], [7.914, 2.068, 6.36], [8.447, 5.785, 8.494], [2.76, 0.124, 5.62], [0.438, 2.083, 5.85], [7.802, 5.69, 10.046], [2.792, 8.955, 5.207], [1.255, 5.49, 10.773], [0.905, 8.718, 8.265], [1.331, 6.983, 11.444], [7.66, 7.147, 10.754], [8.709, 9.295, 12.067], [0.823, 3.657, 5.465], [4.014, 8.423, 10.693], [6.055, 1.43, 9.735], [8.914, 8.916, 9.356], [8.35, 1.321, 11.12], [1.902, 2.053, 12.497], [3.788, 9.513, 8.008], [1.086, 4.467, 7.916], [6.609, 2.054, 5.355], [2.963, 7.455, 6.038], [2.798, 7.555, 11.226], [4.731, 3.863, 5.73], [5.84, 0.991, 12.262], [4.863, 5.686, 9.513], [4.02, 1.155, 5.202], [2.362, 4.295, 10.701], [9.474, 3.712, 13.564], [4.926, 7.28, 9.931], [8.201, 5.135, 7.037], [9.337, 1.757, 5.607], [6.716, 5.608, 6.468], [0.404, 1.748, 11.966], [8.079, 3.522, 7.065], [2.84, 0.066, 7.239], [6.01, 0.874, 8.23], [6.328, 5.078, 9.83], [5.057, 2.26, 5.888], [9.622, 5.495, 6.266], [9.938, 1.433, 10.673], [6.816, 0.771, 10.981], [3.342, 8.028, 7.515], [1.396, 0.926, 5.16], [5.08, 5.308, 6.455], [4.432, 0.241, 12.663], [7.873, 7.06, 14.865], [7.493, 1.018, 7.551], [3.068, 0.989, 12.131], [8.585, 6.172, 13.716], [1.676, 6.366, 6.054], [3.815, 4.929, 10.47], [8.031, 8.697, 10.659], [10.023, 2.676, 9.61], [4.261, 6.503, 5.657], [3.602, 9.558, 9.625], [8.444, 4.832, 11.327], [0.707, 5.04, 6.404], [0.049, 9.055, 9.509], [0.707, 1.94, 7.432], [2.365, 3.562, 12.144], [5.08, 1.998, 7.501], [6.758, 9.683, 10.584], [9.047, 4.664, 22.301], [5.569, 10.139, 20.241], [2.089, 0.093, 20.088], [3.796, 2.077, 23.407], [7.296, 2.078, 23.409], [4.877, 8.644, 15.967], [5.545, 6.026, 23.782], [0.623, 9.808, 16.036], [3.496, 2.684, 18.91], [10.342, 9.519, 14.128], [9.028, 7.299, 19.276], [8.64, 8.574, 17.73], [0.292, 8.801, 22.025], [9.048, 3.222, 23.831], [3.795, 8.8, 22.022], [8.187, 0.856, 14.166], [5.823, 2.082, 19.426], [3.799, 6.078, 21.823], [6.622, 7.245, 17.939], [9.316, 3.386, 16.285], [7.29, 8.799, 22.024], [9.04, 9.913, 22.308], [7.293, 6.08, 21.823], [9.041, 0.778, 23.781], [1.868, 7.391, 19.749], [0.256, 6.281, 19.758], [5.543, 9.916, 22.311], [7.3, 3.55, 22.015], [2.045, 3.22, 23.824], [0.186, 0.63, 19.623], [5.537, 4.448, 16.372], [5.327, 3.733, 18.372], [9.032, 4.905, 20.18], [0.296, 6.081, 21.822], [5.548, 4.666, 22.3], [5.544, 0.781, 23.787], [0.292, 7.323, 23.411], [9.029, 10.059, 20.185], [3.794, 7.324, 23.411], [4.37, 10.252, 18.083], [9.04, 8.468, 23.836], [5.44, 4.913, 20.054], [9.142, 3.488, 18.446], [0.042, 9.675, 18.035], [7.247, 6.094, 19.664], [0.294, 2.077, 23.405], [2.043, 6.024, 23.778], [3.798, 3.548, 22.013], [2.044, 0.778, 23.778], [0.292, 0.829, 21.822], [7.118, 9.727, 18.309], [7.433, 0.848, 19.618], [7.29, 7.324, 23.412], [2.054, 4.858, 20.138], [4.873, 6.759, 16.602], [2.043, 9.912, 22.306], [1.959, 3.846, 18.314], [3.624, 6.447, 19.757], [0.877, 5.003, 15.161], [4.161, 3.364, 14.291], [9.032, 2.098, 19.929], [3.737, 6.055, 15.015], [3.801, 0.829, 21.824], [2.043, 8.467, 23.834], [3.952, 0.893, 19.68], [0.23, 4.972, 18.199], [7.291, 0.83, 21.825], [0.296, 3.55, 22.011], [5.541, 8.471, 23.84], [2.047, 4.664, 22.3], [9.044, 6.026, 23.78], [5.546, 3.224, 23.826], [4.189, 10.293, 16.138], [3.284, 2.322, 15.305], [8.033, 1.715, 17.694], [6.368, 6.457, 15.107], [1.417, 7.924, 15.765], [5.53, 8.736, 18.837], [8.721, 1.327, 15.974], [3.737, 5.208, 18.044], [8.728, 9.759, 13.73], [8.891, 9.997, 16.226], [1.838, 6.503, 14.739], [1.754, 2.166, 14.14], [8.739, 7.268, 16.216], [10.499, 1.354, 15.712], [4.054, 7.722, 18.202], [5.551, 7.48, 20.19], [0.104, 3.386, 14.96], [0.626, 2.35, 18.574], [5.411, 4.738, 14.612], [4.532, 1.762, 16.368], [2.36, 3.261, 16.37], [0.271, 8.008, 10.826], [4.303, 0.341, 14.286], [6.812, 4.304, 13.505], [7.304, 4.457, 18.385]]}, "structure_after_r2SCAN": {"cell_angstrom": [10.5, 10.5, 29.0], "elements": "O O Si O O O O O O Si Si O Si Si Si O O O Si O O O Si O O O Si Si O O Si O O O Si O Si O O Si O O O O O Si O Si O Si Si O O Si Si Si O O O O O Si O O O O Si Si O O O O Hf O O Hf Hf O O Hf O O O Hf O O O O O O O O O Hf O O O Hf Hf O O Hf O Hf O O Hf O Hf O Hf O O O Hf O Hf Hf O O O O O Hf Hf O Hf Hf Hf Hf O O O O O O Hf O O O O Hf O O Ti V O O O Ti Ti O V O Ti O O O O O Ti O Ti O O O O O O", "tags": "0111101110000010111110111110000101101110001000100110001101101110110101012112212111112221121122221122211112222121211112222211211211111122112222221111111111111111111111111", "positions_angstrom": [[4.499, 5.243, 7.984], [2.112, 2.958, 9.592], [8.425, 4.344, 12.792], [2.468, -0.377, 15.966], [4.53, 9.098, 12.006], [5.368, 9.921, 7.814], [7.669, 8.124, 14.016], [-0.001, -0.047, 9.791], [1.128, 6.507, 12.873], [0.792, 3.009, 8.635], [7.914, 2.068, 6.36], [8.447, 5.785, 8.494], [2.76, 0.124, 5.62], [0.438, 2.083, 5.85], [7.826, 5.56, 10.017], [2.792, 8.955, 5.207], [1.312, 5.371, 10.554], [0.786, 8.578, 7.988], [1.307, 6.837, 11.266], [7.675, 6.983, 10.791], [8.814, 9.112, 11.88], [0.823, 3.657, 5.465], [3.996, 8.315, 10.665], [6.054, 1.345, 9.76], [8.832, 8.679, 9.184], [8.389, 1.175, 11.05], [1.951, 1.864, 12.291], [3.788, 9.513, 8.008], [1.086, 4.467, 7.916], [6.609, 2.054, 5.355], [2.963, 7.455, 6.038], [2.768, 7.477, 11.232], [4.731, 3.863, 5.73], [5.919, 0.817, 12.265], [4.888, 5.591, 9.516], [4.02, 1.155, 5.202], [2.406, 4.176, 10.625], [9.543, 3.275, 13.344], [4.928, 7.175, 9.946], [8.201, 5.135, 7.037], [9.337, 1.757, 5.607], [6.716, 5.608, 6.468], [0.5, 1.441, 11.753], [8.079, 3.522, 7.065], [2.84, 0.066, 7.239], [6.01, 0.874, 8.23], [6.346, 4.965, 9.816], [5.057, 2.26, 5.888], [9.622, 5.495, 6.266], [9.946, 1.262, 10.514], [6.86, 0.629, 10.948], [3.342, 8.028, 7.515], [1.396, 0.926, 5.16], [5.08, 5.308, 6.455], [4.47, 0.12, 12.547], [7.861, 6.639, 14.667], [7.493, 1.018, 7.551], [3.208, 0.923, 11.897], [8.675, 5.721, 13.628], [1.676, 6.366, 6.054], [3.88, 4.793, 10.495], [8.019, 8.521, 10.534], [10.042, 2.619, 9.604], [4.261, 6.503, 5.657], [3.589, 9.477, 9.625], [8.524, 4.614, 11.186], [0.707, 5.04, 6.404], [-0.031, 8.883, 9.261], [0.707, 1.94, 7.432], [2.283, 3.439, 12.068], [5.08, 1.998, 7.501], [6.779, 9.548, 10.536], [8.935, 4.001, 22.02], [5.476, 9.51, 19.984], [1.991, -0.526, 19.836], [3.683, 1.414, 23.126], [7.183, 1.415, 23.128], [4.876, 8.213, 15.755], [5.432, 5.363, 23.501], [0.667, 9.288, 15.822], [3.363, 2.085, 18.717], [10.447, 9.074, 13.901], [8.918, 6.661, 19.008], [8.669, 8.111, 17.578], [0.179, 8.137, 21.744], [8.936, 2.559, 23.55], [3.683, 8.136, 21.742], [8.269, 0.454, 13.983], [5.711, 1.454, 19.134], [3.687, 5.415, 21.542], [6.449, 6.574, 17.697], [9.316, 2.795, 16.062], [7.177, 8.135, 21.743], [8.928, 9.249, 22.028], [7.181, 5.417, 21.542], [8.929, 0.115, 23.5], [1.766, 6.74, 19.471], [0.149, 5.646, 19.483], [5.431, 9.253, 22.031], [7.188, 2.886, 21.734], [1.932, 2.556, 23.544], [0.098, 0.034, 19.38], [5.53, 4.061, 16.072], [5.195, 3.063, 17.973], [8.92, 4.262, 19.906], [0.184, 5.417, 21.541], [5.436, 4.003, 22.019], [5.432, 0.118, 23.507], [0.18, 6.66, 23.131], [8.922, 9.404, 19.86], [3.682, 6.661, 23.13], [4.291, 9.67, 17.876], [8.927, 7.805, 23.555], [5.321, 4.265, 19.757], [9.053, 2.868, 18.213], [0.041, 9.102, 17.814], [7.111, 5.427, 19.357], [0.182, 1.413, 23.124], [1.931, 5.361, 23.497], [3.686, 2.885, 21.732], [1.931, 0.114, 23.498], [0.179, 0.166, 21.541], [7.012, 9.109, 18.027], [7.313, 0.243, 19.345], [7.178, 6.66, 23.132], [1.944, 4.225, 19.878], [4.796, 6.265, 16.31], [1.931, 9.248, 22.026], [1.857, 3.229, 18.032], [3.532, 5.791, 19.466], [0.875, 4.528, 14.965], [4.215, 2.931, 14.07], [8.914, 1.474, 19.718], [3.696, 5.616, 14.7], [3.689, 0.166, 21.543], [1.931, 7.804, 23.553], [3.852, 0.31, 19.448], [0.128, 4.353, 17.938], [7.179, 0.166, 21.544], [0.184, 2.886, 21.73], [5.428, 7.808, 23.56], [1.935, 4.0, 22.019], [8.932, 5.363, 23.499], [5.434, 2.561, 23.545], [4.232, 9.862, 16.015], [3.389, 1.855, 15.063], [7.995, 1.1, 17.461], [6.328, 6.067, 14.801], [1.43, 7.396, 15.556], [5.43, 8.1, 18.588], [8.796, 0.832, 15.762], [3.638, 4.573, 17.76], [8.82, 9.349, 13.565], [8.952, 9.468, 15.972], [1.802, 6.034, 14.463], [1.777, 1.806, 13.923], [8.641, 6.818, 16.067], [10.592, 0.825, 15.513], [3.928, 7.136, 17.94], [5.431, 6.853, 19.947], [0.169, 2.89, 14.74], [0.518, 1.738, 18.349], [5.465, 4.34, 14.306], [4.6, 1.427, 16.334], [2.308, 2.684, 16.136], [0.283, 7.853, 10.581], [4.207, 0.2, 14.169], [6.899, 3.885, 13.275], [7.187, 3.781, 18.111]]}, "run_times": ["melt and quench of 2 cells with the learned potential PET-MAD, 64 runs (169 atoms): 1,965 to 6,290 s each on 4 vCPUs (AMD EPYC, Intel Xeon).", "r²SCAN relaxation, 128 runs (169 atoms): 113 to 1,026 s each on 16 vCPUs (AMD EPYC, Intel Xeon).", "HSE06 single point, 4 runs (169 atoms): 698 to 1,092 s each on 16 vCPUs (AMD EPYC, Intel Xeon)."]}